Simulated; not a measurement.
{"formula": "Zn8Se7S", "space_group": "F-43m", "property": "point defect", "of": {"defect": "Se on Zn's site", "site": ["Zn", "16e", 0.6216, 0.6216, 0.6216]}, "method": {"name": "HSE06 supercell at one k-point, with the atoms relaxed from where r²SCAN left them after a search in PBEsol, and corrected for its size, with r²SCAN's changes of energy in a larger supercell of 128 atoms", "program": "VASP 6.6.1, with our DFT code for the band gap and the permittivities, and pydefect 0.10.1 for the correction", "known_error": "This sort of defect wasn't checked systematically, but donors' levels deeper than 0.1 eV were 0.3 eV from measured ones on average, and anion vacancies' 0.5 eV; those tests had no larger supercell and no relaxation in the hybrid."}, "notes": ["Only the nearest neighbours are listed, so longer bonds may be left out. An element's sites are numbered in the order in which the structure lists them.", "The remaining notes are on the crystal's structure and ground state.", "The gap in r²SCAN is typically 20 to 30% too narrow, by our tests."], "caution": "Some of these results are doubtful; see the notes after them.", "structure": {"cell": {"a": 11.264}, "sites": [["Zn", "16e", 0.1252, 0.1252, 0.1252], ["Zn", "16e", 0.6216, 0.6216, 0.6216], ["Se", "4a", 0, 0, 0], ["Se", "24g", 0.5006, 0.25, 0.25], ["S", "4b", 0.5, 0.5, 0.5]], "relaxed_in": "r²SCAN", "starting_structure": "an ordered model of a disordered alloy, made by putting other elements into a structure from the Materials Project or the Crystallography Open Database and relaxing it with the learned potential PET-OMat"}, "values": {"host_band_gap_eV": 2.46, "stable_charges": [2, 1, 0, -2], "further_charges_may_be_stable": true, "transition_levels": [{"charges": "+2/+1", "above_valence_band_eV": 0.13, "below_conduction_band_eV": 2.33}, {"charges": "+1/0", "above_valence_band_eV": 0.41, "below_conduction_band_eV": 2.05}, {"charges": "0/-2", "above_valence_band_eV": 1.86, "below_conduction_band_eV": 0.6}]}, "ground_state": {"method": "r²SCAN", "program": "our DFT code", "energy_above_hull_meV_per_atom": 5, "magnetic_order": "none"}, "notes_on_the_results": {"notes": ["Charges from +4 to −2 were calculated, in a supercell of 64 atoms whose images lie 11.3 Å apart. There, at one mean-value k-point, away from Γ, VASP relaxed 50 defect structures with PBEsol, and then, with r²SCAN, the best at each charge that the defect held. A relaxation stops, often at its first step in the second functional, once it is predicted to gain under 4 meV more in the first or 8 meV in the second, and that gain is counted. One that runs out of steps may have up to 50 meV left. The size correction (after Kumagai and Oba) uses a static permittivity of 9.4. Each of two sites of Zn had its own search through the charges. The numbers here are for the site Zn2, on which the defect costs least in r²SCAN, to within 0.05 eV, at a charge of 0.", "VASP then relaxed the perfect cell and five of the defect's structures in HSE06, on the same lattice. The perfect cell's atoms moved by up to 0.01 Å, which gained 0.00 eV, and the defect's structures were given the same moves beforehand. The valence-band top is the perfect cell's highest level, moved by r²SCAN's step from its k-point to the true top. The gap of 2.46 eV is HSE06's by our DFT code on r²SCAN's structure, less the 0.01 eV by which relaxing narrowed it at the cell's k-point.", "With r²SCAN, VASP also relaxed the states that are stable or nearly so in a larger supercell, of 128 atoms whose images lie 15.9 Å apart, and corrected them likewise. That changed their energies by +0.11 eV at +2, +0.02 eV at +1, −0.02 eV at 0, +0.12 eV at −1 and +0.15 eV at −2. HSE06 wasn't run in that cell, and its energies at those charges are given the same changes.", "As the Fermi level rises through the gap, the defect's charge seems to go from +2 to +1, then 0, then −2. (+2/+1) lies 0.13 eV above the valence-band top and 2.33 eV below the conduction-band bottom. (+1/0) lies 0.41 eV above the valence-band top and 2.05 eV below the conduction-band bottom. (0/−2) lies 1.86 eV above the valence-band top and 0.60 eV below the conduction-band bottom. It takes more than one electron at once, but there the charge −1 lies 0.09 eV higher, so near that a negative U isn't shown.", "Counting from the valence-band top, the study from r²SCAN's energies, in HSE06's gap of 2.47 eV on r²SCAN's structure, has (+2/+1) at 0.08 eV; (+1/0) at 0.47 eV; (0/−2) at 1.84 eV.", "At a charge of +2, it has 3 Se at 2.43 to 2.50 Å and 1 S at 2.72 Å, where Zn had 1 S at 2.37 Å and 3 Se at 2.46 Å. At a charge of +1, with one unpaired electron and 54% of the atoms' spin on one Se and one S, it has 3 Se at 2.45 to 2.53 Å, where Zn had 1 S at 2.37 Å and 3 Se at 2.46 Å (of which 1 S is now 3.06 Å away), and lies 0.5 Å off the site. At a charge of 0, it has 3 Se at 2.49 to 2.56 Å, where Zn had 1 S at 2.37 Å and 3 Se at 2.46 Å (of which 1 S is now 3.34 Å away), and lies 0.9 Å off the site. At a charge of −2, it has 1 S at 2.32 Å, 2 Zn at 2.55 Å and 1 Se at 2.81 Å, where Zn had 1 S at 2.37 Å and 3 Se at 2.46 Å (of which 2 Se are now 3.44 Å away), and lies 1.5 Å off the site, and one S atom has moved 1.2 Å away from the defect's site.", "The defect's own relaxation in HSE06 gained 0.08 eV at +2, 0.04 eV at +1, 0.01 eV at 0, 0.03 eV at −1 and 0.03 eV at −2.", "The following capture's numbers are only for information, and aren't settled, since one of its two states isn't counted as stable. At a charge of −2 the defect can capture a hole from the valence-band top, which frees 1.78 eV. The atoms then move, by 8.8 amu^½ Å in mass-weighted distance, and give 0.67 eV to phonons, so the emission peaks at 1.11 eV. Of that relaxation, 0.08 eV is the correction for the cell's size, mostly for the ions' polarisation beyond it. The motion and its forces are only those within the cell. By the forces that set off that motion, the phonons' mean energy is 16 meV, and so the Huang–Rhys factor is 43. That makes the band 0.24 eV wide at half its height in the cold, and 0.44 eV at 300 K. The two states' parabolas cross 0.46 eV up, which is the classical barrier to capture without light. Any error in HSE06's gap passes into these energies. This capture is at the level (−1/−2), 1.78 eV above the valence-band top and 0.68 eV below the conduction-band bottom. That isn't among the levels above, since the state at a charge of −1 misses being stable by 0.09 eV where it comes nearest. In that state, with one unpaired electron and 62% of the atoms' spin on one Se, it has 1 S at 2.39 Å and 2 Se at 2.58 to 2.98 Å, where Zn had 1 S at 2.37 Å and 3 Se at 2.46 Å (of which 1 Se is now 3.32 Å away), and lies 1.1 Å off the site.", "That near the valence-band top, and at so high a charge, (+2/+1) may not lie in the gap at all, given the error of the correction for the cell's size.", "The levels on the other site are only for information, and are from r²SCAN's energies in the first supercell, counted from HSE06's valence-band top. On Zn1 it costs 0.16 eV more in mid-gap, and has (+2/+1) at 0.28 eV; (+1/0) at 0.76 eV; (0/−2) at 1.83 eV.", "The study in r²SCAN has these doubts, which the hybrid hasn't tested. A separate search, for the crystal's doping limits, found this defect lower in the first supercell, with a formation energy at the valence-band top of 0.80 eV at a charge of +2, though perhaps on another site. So a stable charge or a level may be missing or wrong here.", "HSE06 often makes so wide a gap too narrow, by a few tenths of an eV or, in the widest, by over 2 eV, so levels may lie further from one edge or both than is given, and one just inside the true gap may be missed."]}, "run_times": {"this_property": ["Our DFT code, r²SCAN single point (16 atoms, 3×3×3 k-mesh): 11 s on 4 vCPUs (AMD EPYC).", "Our DFT code, HSE06 single point with band energies (16 atoms, 3×3×3 k-mesh, bands at 1 k-point): 40 s on 16 vCPUs (AMD EPYC).", "Our DFT code, r²SCAN single point with band energies (16 atoms, 4×4×4 k-mesh, bands at 4 k-points): 17 s on 4 vCPUs (AMD EPYC).", "Our DFT code, r²SCAN DFPT Γ-point phonons, permittivity and Born charges with their ground state (16 atoms, 4×4×4 k-mesh, further k-points of its own for the field's response): 63 s on 16 vCPUs (AMD EPYC).", "pydefect, finite-size charge corrections, 56 runs: 1 to 3 s each on 4 vCPUs, summing to 2.1 min.", "Its runs, timed or not, include those on the perfect crystal, and the semilocal search for the defect's structures."]}}